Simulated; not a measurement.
{"formula": "BaEuCd4", "space_group": "P6/mmm", "property": "Mössbauer parameters", "of": {"nucleus": "151Eu"}, "method": {"name": "r²SCAN", "program": "dft", "known_error": "In our tests its isomer shifts missed 26 measured ones by 1.3 mm/s on average, of a range of 14."}, "notes": ["The parameters are for atoms at rest. Velocities are for the γ ray of 21.54 keV. The coupling is eQVzz, for the ground level's tabulated quadrupole moment Q of +903 mb (Stone, IAEA, INDC(NDS)-0833, 2021).", "The isomer shift is against EuF₃, from the density at the nucleus by a straight line that is fitted to the measured shifts of 26 sites. It spreads the shifts of Eu(II) about half as widely again as they are measured. For Eu(III) it has held only in oxides and a fluoride. Beside Cl and Br, r²SCAN left that ion partly divalent, and its shift 4 mm/s too low. We haven't compared this nucleus's calculated couplings with measured ones.", "Spin–orbit coupling is left out, which can move the gradients at and beside Eu. In our tests it moved some heavy elements' by next to nothing, and Bi's in Bi₂Se₃ by over half.", "The gradients are those of the magnetic state, whose order, uneven filling of the orbitals or slight distortion can give a site a gradient or an asymmetry that the structure's symmetry forbids.", "In a metal, Eu that is really trivalent or of intermediate valence can come out too nearly divalent, with a shift that is several mm/s too low.", "The remaining notes are on the crystal's structure and ground state.", "r²SCAN puts Eu's filled 4f levels too high, which narrows the gap of a compound of divalent Eu or closes it, and its volume can be 5% too small.", "r²SCAN can choose the wrong magnetic order in a metal."], "caution": "The crystal's structure or ground state is in some doubt; see the notes after the results.", "values": {"sites": {"Eu": {"isomer_shift_mm_per_s": -8.4, "quadrupole_coupling_mm_per_s": 11.63, "Vzz_1e21_V_per_m2": 9.26, "asymmetry": 0.0, "Vzz_axis": "along c"}}}, "structure": {"cell": {"a": 5.11, "c": 7.999}, "sites": [["Ba", "1a", 0, 0, 0], ["Eu", "1b", 0, 0, 0.5], ["Cd", "4h", "1/3", "2/3", 0.2977]], "relaxed_in": "r²SCAN", "starting_structure": "a guess, made by putting other elements into another crystal's structure, and relaxing or resizing it with learned potentials"}, "ground_state": {"method": "r²SCAN", "program": "dft", "energy_above_hull_meV_per_atom": 0, "magnetic_order": "antiferromagnetic"}, "notes_on_the_results": {"notes": ["No hyperfine field is given, since in our tests at Eu and Gd its contact part was 3 to 8 times the whole measured field.", "The remaining notes are on the crystal's structure and ground state.", "A non-collinear magnetic order, of which none was calculated, is likely to be lower.", "In its magnetic order, a distortion strains the crystal by up to 0.3%, which is averaged out in the structure that is given."]}, "run_times": {"this_property": ["r²SCAN single point with electric field gradients, 2 runs (12 atoms, spin-polarised): 44 s (240 k-points) and 75 s (540 k-points) on 16 vCPUs (Intel Xeon)."]}}